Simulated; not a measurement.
{"material": "amorphous SiO₂/largely crystalline HfO₂ with an oxide layer of 75% Na and 25% Li", "family": "dipole layers between amorphous silica and largely crystalline hafnia", "design": {"dopant": "Li", "codopant": "Na", "share": 75}, "added_cations_1e14_per_cm2": {"Li": 1.81, "Na": 5.44}, "method": "Learned potentials made this structure. NEP89 quenched the two films, and PET-MAD relaxed them, and then, with every mass set to 25 u, melted the middle of the stack at 5000 K, held it at 3200 K for 4.5 ps, cooled it to 1400 K in 9 ps and then to 100 K, and relaxed it. r²SCAN at 500 eV (PAW, Γ point, dipole correction) then relaxed it for up to 12 steps, towards 0.12 eV/Å. Atoms tagged 0 stayed where the potentials put them, and those tagged 2 moved as one body. The undoped stacks' and crystalline oxides' values were calculated beforehand in the DFT code, with the same PAW files. A threshold shift is the vacuum step of a blank, which is the same stack with a layer of HfO₂, less this stack's.", "check_against_measurements": "This method missed its check: for six elements, differences between mean shifts were 0.32 V off, where 0.25 was allowed and predicting no change gives 0.44. That supports a large change's direction, and not its size. The other quantities are unchecked. No measured shift was compared for Li. No measured shift was compared for Na.", "limits": "There is no silicon channel, gate metal or fixed charge, and the layer was put at the interface by hand. The potentials have no explicit long-range electrostatics. PET-MAD's energies favour large dipoles more than r²SCAN's do, so it probably exaggerates differences between layers. The slab's free faces can set its gap. The melt's height is fixed by an assumed volume for each oxide, which the added thickness mostly repeats.", "note": "This is one small glass. Its step scatters from glass to glass by 0.6 to 1.2 V, depending on the layer, so only the mean of many is a prediction. A state's shares are as the DFT code divides it among the atoms, and another division would give other shares.", "zero_of_the_shifts": "The blank only adds HfO₂ to HfO₂, which should shift nothing, yet its vacuum step lies 0.26 ± 0.05 V from that of the stack with no layer, for an unknown cause. So the zero of these shifts is unsure by about that much, and those from the blank were mostly more negative than the measured ones.", "threshold_shift_of_all_cells_V": {"mean": -1.454, "standard_error": 0.088, "cells": 125, "mean_from_the_stack_with_no_layer": -1.189}, "r2SCAN": {"vacuum_step_hafnia_less_silica_eV": 0.143, "slab_gap_eV": 3.48, "highest_filled_state_shares": {"O": 0.92, "Si": 0.0, "Hf": 0.04, "Li": 0.02, "Na": 0.02}, "lowest_empty_state_shares": {"O": 0.66, "Si": 0.24, "Hf": 0.03, "Li": 0.01, "Na": 0.07}, "threshold_shift_V": -1.636, "largest_force_left_eV_per_angstrom": 0.093, "dopants": {"Li": {"effective_coordination_number": 3.73, "oxygen_bond_angstrom": 1.966, "share_of_its_oxygens_on_Si": 0.22, "share_of_its_oxygens_on_Hf": 0.78}, "Na": {"effective_coordination_number": 3.02, "oxygen_bond_angstrom": 2.317, "share_of_its_oxygens_on_Si": 0.5, "share_of_its_oxygens_on_Hf": 0.62}}, "Si_O_Si_bridges": 45, "oxygens_on_one_Si": 6, "O_O_bonds": 0}, "HSE06_on_that_structure": {"vacuum_step_hafnia_less_silica_eV": 0.041, "slab_gap_eV": 4.439}, "structure_from_the_learned_potentials": {"cell_angstrom": [10.5, 10.5, 28.0], "elements": "O Si Si O O Si Si O O Si O O Si O O O O O Si O O O O O O O O O Si O O Si O O O Si Si O O O Si O O O Si O O Si O O Si Si Si O Si O O O O Si O O Si Si Si O Si Si O O O O Hf Hf O Hf Hf O O O Hf Hf O O O O O O O O O O Hf O O O Hf Hf Hf O O O O O O Hf O Hf O O O O O O O O O Hf Hf Hf O O O Hf O O O Hf O O Hf Hf Hf O O Hf O O Hf O O Hf O Hf O Li Na O Li Na Na O Na O Na Na", "tags": "100010111110100100110000101010101110111100001000010111000110101000100110121112112212122212122221121221112221121211222221211111121211212222111122111111111111", "positions_angstrom": [[10.078, 0.082, 9.897], [2.773, 7.508, 6.1], [5.548, 6.995, 6.905], [3.584, 1.217, 7.846], [6.385, 8.142, 10.58], [3.217, 6.475, 8.611], [9.595, 5.545, 10.539], [10.21, 6.552, 15.02], [1.759, 2.372, 9.479], [4.151, 0.604, 12.006], [8.575, 2.408, 9.168], [2.497, 7.604, 7.7], [0.938, 7.624, 15.205], [8.548, 8.969, 5.943], [0.393, 4.509, 6.679], [8.29, 9.63, 11.768], [6.854, 7.806, 7.417], [10.115, 5.268, 9.042], [3.23, 1.87, 9.389], [3.611, 0.676, 10.467], [9.142, 8.653, 8.513], [6.147, 5.694, 6.143], [2.276, 0.732, 5.713], [8.913, 0.657, 7.48], [0.402, 6.145, 11.291], [10.33, 0.14, 5.335], [0.943, 9.03, 14.361], [8.212, 4.478, 7.386], [1.572, 9.486, 12.936], [4.796, 1.503, 5.563], [9.187, 4.119, 11.219], [2.027, 4.667, 6.633], [2.837, 6.651, 10.175], [1.877, 8.09, 12.164], [4.231, 3.148, 9.911], [0.05, 9.358, 8.933], [5.6, 3.952, 9.683], [3.023, 10.238, 12.923], [0.359, 10.38, 12.312], [6.698, 6.448, 12.682], [6.69, 4.342, 6.844], [7.545, 0.778, 5.219], [4.416, 7.71, 5.948], [2.776, 3.269, 6.223], [9.533, 0.154, 11.445], [5.593, 3.934, 7.986], [2.401, 5.958, 5.665], [9.656, 5.201, 7.495], [9.346, 6.672, 6.884], [6.487, 0.252, 15.136], [8.824, 0.057, 5.948], [6.746, 6.606, 11.129], [1.493, 7.275, 10.854], [0.857, 8.299, 9.797], [1.202, 10.078, 6.04], [2.55, 5.073, 8.121], [4.798, 6.534, 8.265], [8.285, 6.445, 10.507], [5.828, 5.43, 10.319], [6.364, 1.635, 5.976], [6.72, 3.086, 10.659], [6.475, 1.238, 7.558], [8.342, 2.841, 10.732], [3.366, 1.736, 6.33], [7.773, 1.135, 8.542], [0.888, 9.844, 7.631], [6.817, 9.651, 10.974], [8.456, 7.984, 7.208], [6.737, 3.186, 5.731], [5.624, 10.309, 11.873], [7.203, 0.145, 9.697], [1.851, 8.677, 5.447], [4.517, 3.352, 18.622], [4.646, 2.169, 22.355], [8.853, 1.63, 11.673], [8.345, 3.375, 18.584], [1.108, 8.614, 18.614], [2.894, 1.02, 22.779], [9.541, 1.066, 15.389], [4.373, 1.999, 12.731], [2.892, 10.086, 21.252], [6.398, 10.084, 21.25], [9.88, 4.726, 19.072], [4.645, 3.422, 20.773], [7.018, 3.116, 14.164], [6.397, 8.712, 22.72], [9.895, 8.711, 22.731], [8.156, 8.674, 20.768], [2.761, 7.467, 18.51], [2.893, 6.273, 22.78], [6.367, 9.679, 19.096], [4.645, 0.697, 20.964], [9.893, 4.831, 21.256], [8.145, 5.949, 20.96], [6.396, 1.02, 22.778], [4.366, 9.592, 16.993], [8.06, 8.527, 18.632], [4.645, 7.419, 22.352], [3.139, 5.583, 16.272], [1.137, 8.673, 20.768], [8.147, 3.424, 20.771], [6.323, 7.123, 18.936], [4.855, 6.92, 16.773], [7.757, 1.896, 17.389], [1.144, 0.7, 20.963], [2.892, 4.832, 21.258], [4.644, 5.946, 20.965], [1.187, 3.727, 18.597], [6.435, 4.322, 19.031], [6.396, 3.461, 22.726], [2.579, 2.504, 17.784], [8.147, 0.7, 20.96], [9.878, 7.352, 18.793], [9.874, 9.907, 19.144], [1.144, 3.422, 20.776], [2.891, 8.712, 22.72], [6.395, 6.271, 22.779], [8.147, 2.167, 22.354], [6.395, 4.833, 21.255], [6.426, 5.83, 17.453], [4.646, 8.672, 20.768], [4.918, 1.541, 18.054], [2.939, 9.924, 19.203], [7.661, 1.706, 15.332], [8.339, 9.76, 17.117], [1.252, 10.369, 17.291], [10.17, 2.309, 18.343], [8.146, 7.419, 22.351], [0.542, 7.939, 16.761], [9.891, 3.459, 22.73], [9.826, 0.58, 17.298], [3.182, 0.534, 17.632], [1.142, 7.42, 22.352], [2.956, 4.6, 19.179], [9.892, 6.268, 22.78], [9.895, 10.081, 21.254], [9.895, 1.016, 22.781], [1.142, 5.948, 20.964], [4.597, 8.294, 18.537], [7.957, 7.156, 16.936], [4.871, 4.399, 16.97], [9.812, 6.18, 17.142], [2.895, 3.462, 22.731], [1.144, 2.166, 22.358], [2.469, 7.131, 15.166], [6.318, 0.283, 17.476], [4.761, 2.957, 14.883], [8.239, 4.674, 17.033], [6.135, 2.55, 12.626], [0.167, 2.097, 8.18], [4.578, 8.669, 14.969], [3.212, 4.5, 14.77], [8.128, 9.005, 14.986], [1.185, 5.091, 17.091], [8.038, 5.136, 13.878], [3.021, 3.853, 12.575]]}, "structure_after_r2SCAN": {"cell_angstrom": [10.5, 10.5, 28.0], "elements": "O Si Si O O Si Si O O Si O O Si O O O O O Si O O O O O O O O O Si O O Si O O O Si Si O O O Si O O O Si O O Si O O Si Si Si O Si O O O O Si O O Si Si Si O Si Si O O O O Hf Hf O Hf Hf O O O Hf Hf O O O O O O O O O O Hf O O O Hf Hf Hf O O O O O O Hf O Hf O O O O O O O O O Hf Hf Hf O O O Hf O O O Hf O O Hf Hf Hf O O Hf O O Hf O O Hf O Hf O Li Na O Li Na Na O Na O Na Na", "tags": "100010111110100100110000101010101110111100001000010111000110101000100110121112112212122212122221121221112221121211222221211111121211212222111122111111111111", "positions_angstrom": [[10.103, 0.103, 9.864], [2.773, 7.508, 6.1], [5.548, 6.995, 6.905], [3.584, 1.217, 7.846], [6.422, 8.134, 10.579], [3.217, 6.475, 8.611], [9.608, 5.559, 10.535], [10.399, 6.372, 14.683], [1.794, 2.366, 9.537], [4.22, 0.599, 11.975], [8.578, 2.405, 9.172], [2.497, 7.604, 7.7], [1.084, 7.47, 14.919], [8.548, 8.969, 5.943], [0.393, 4.509, 6.679], [8.36, 9.622, 11.726], [6.854, 7.806, 7.417], [10.115, 5.268, 9.042], [3.26, 1.861, 9.4], [3.672, 0.651, 10.433], [9.142, 8.653, 8.513], [6.147, 5.694, 6.143], [2.276, 0.732, 5.713], [8.913, 0.657, 7.48], [0.389, 6.193, 11.296], [10.33, 0.14, 5.335], [0.97, 8.941, 14.201], [8.212, 4.478, 7.386], [1.645, 9.515, 12.86], [4.796, 1.503, 5.563], [9.198, 4.134, 11.21], [2.027, 4.667, 6.633], [2.834, 6.611, 10.165], [1.996, 8.162, 12.039], [4.257, 3.139, 9.898], [0.05, 9.358, 8.933], [5.612, 3.959, 9.687], [3.09, 10.266, 12.906], [0.451, 10.429, 12.231], [6.834, 6.481, 12.69], [6.69, 4.342, 6.844], [7.545, 0.778, 5.219], [4.416, 7.71, 5.948], [2.776, 3.269, 6.223], [9.588, 0.167, 11.424], [5.593, 3.934, 7.986], [2.401, 5.958, 5.665], [9.656, 5.201, 7.495], [9.346, 6.672, 6.884], [6.753, 0.129, 14.712], [8.824, 0.057, 5.948], [6.791, 6.608, 11.133], [1.511, 7.278, 10.824], [0.851, 8.265, 9.749], [1.202, 10.078, 6.04], [2.55, 5.073, 8.121], [4.798, 6.534, 8.265], [8.297, 6.45, 10.445], [5.859, 5.431, 10.332], [6.364, 1.635, 5.976], [6.737, 3.087, 10.639], [6.475, 1.238, 7.558], [8.355, 2.848, 10.741], [3.366, 1.736, 6.33], [7.773, 1.135, 8.542], [0.888, 9.844, 7.631], [6.869, 9.639, 10.965], [8.456, 7.984, 7.208], [6.737, 3.186, 5.731], [5.668, 10.286, 11.836], [7.224, 0.128, 9.68], [1.851, 8.677, 5.447], [4.733, 3.204, 18.249], [4.874, 2.018, 21.964], [8.905, 1.635, 11.653], [8.55, 3.215, 18.19], [1.335, 8.483, 18.252], [3.123, 0.87, 22.388], [9.806, 1.041, 15.011], [4.426, 2.009, 12.659], [3.121, 9.936, 20.861], [6.626, 9.934, 20.859], [10.091, 4.573, 18.674], [4.874, 3.271, 20.382], [7.202, 3.086, 13.887], [6.626, 8.561, 22.329], [10.124, 8.56, 22.34], [8.385, 8.523, 20.378], [2.992, 7.339, 18.088], [3.122, 6.122, 22.389], [6.594, 9.554, 18.696], [4.874, 0.546, 20.573], [10.121, 4.68, 20.865], [8.373, 5.799, 20.569], [6.625, 0.869, 22.387], [4.624, 9.466, 16.579], [8.301, 8.408, 18.248], [4.873, 7.269, 21.961], [3.326, 5.529, 16.02], [1.366, 8.523, 20.378], [8.376, 3.273, 20.38], [6.549, 6.994, 18.579], [5.088, 6.823, 16.419], [7.932, 1.76, 16.997], [1.373, 0.55, 20.572], [3.12, 4.682, 20.867], [4.872, 5.796, 20.574], [1.406, 3.56, 18.218], [6.655, 4.182, 18.653], [6.625, 3.311, 22.335], [2.796, 2.349, 17.407], [8.376, 0.55, 20.569], [10.085, 7.203, 18.494], [10.104, 9.777, 18.748], [1.372, 3.271, 20.385], [3.119, 8.562, 22.329], [6.624, 6.121, 22.388], [8.376, 2.016, 21.963], [6.624, 4.683, 20.864], [6.641, 5.711, 17.103], [4.875, 8.521, 20.378], [5.137, 1.413, 17.639], [3.193, 9.805, 18.794], [7.893, 1.595, 14.947], [8.583, 9.631, 16.718], [1.486, 10.202, 16.888], [10.372, 2.164, 17.938], [8.375, 7.269, 21.96], [0.694, 7.754, 16.47], [10.119, 3.308, 22.339], [10.077, 0.436, 16.884], [3.414, 0.384, 17.195], [1.37, 7.27, 21.962], [3.171, 4.46, 18.781], [10.12, 6.117, 22.39], [10.124, 9.931, 20.863], [10.123, 0.866, 22.39], [1.371, 5.797, 20.574], [4.84, 8.188, 18.153], [8.184, 7.023, 16.587], [5.075, 4.306, 16.632], [10.017, 6.003, 16.87], [3.123, 3.311, 22.34], [1.373, 2.016, 21.967], [2.643, 7.072, 14.874], [6.547, 0.162, 17.083], [4.955, 2.946, 14.748], [8.446, 4.527, 16.654], [6.129, 2.647, 12.495], [0.185, 2.03, 8.278], [4.738, 8.415, 14.614], [3.358, 4.445, 14.526], [8.144, 8.725, 14.717], [1.391, 4.956, 16.755], [8.273, 5.118, 13.834], [2.834, 3.644, 12.539]]}, "run_times": ["melt and quench of 2 cells with the learned potential PET-MAD, 64 runs (156 atoms): 2,071 to 7,393 s each on 4 vCPUs (AMD EPYC, Intel Xeon).", "r²SCAN relaxation, 126 runs (156 atoms): 105 to 1,042 s each on 16 vCPUs (AMD EPYC, Intel Xeon).", "HSE06 single point, 4 runs (156 atoms): 309 to 415 s each on 16 vCPUs (AMD EPYC)."]}